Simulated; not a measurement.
{"formula": "Ba2Co4O7Cl", "space_group": "P-1", "property": "band gap", "method": {"name": "HSE06, without phonons or spin–orbit coupling", "program": "dft", "known_error": "In our tests HSE06 and r²SCAN disagreed on which magnets are half-metals, as on Co₂MnSi and Co₂FeSi, and we have no test of one spin's gap against measurement."}, "notes": ["HSE06 exaggerates a metal's splitting of the spins, and can make a half-metal of one that really has no such gap, or no moments.", "The calculation keeps the crystal's symmetry, so it could miss a gap that needs orbitals or charges to order, or atoms to pair.", "The remaining notes are on the crystal's structure and ground state.", "r²SCAN+U can choose the wrong magnetic order, or give one to a crystal that really has none.", "With a U, an order of the d orbitals can distort a crystal far more than it really does."], "caution": "The crystal's structure or ground state is in some doubt; see the notes after the results.", "structure": {"cell": {"a": 5.725, "b": 5.74, "c": 15.554, "alpha": 79.56, "beta": 79.41, "gamma": 60.11}, "sites": [["Ba", "2i", 0.0692, 0.0708, 0.7908], ["Ba", "2i", 0.2129, 0.2102, 0.3642], ["Co", "1a", 0, 0, 0], ["Co", "1c", 0, 0.5, 0], ["Co", "1d", 0.5, 0, 0], ["Co", "1e", 0.5, 0.5, 0], ["Co", "2i", 0.2823, 0.28, 0.1552], ["Co", "2i", 0.3964, 0.3981, 0.809], ["Cl", "2i", 0.139, 0.142, 0.5803], ["O", "2i", 0.0522, 0.5899, 0.769], ["O", "2i", 0.1561, 0.1582, 0.0705], ["O", "2i", 0.1577, 0.6144, 0.0711], ["O", "2i", 0.3547, 0.3542, 0.9361], ["O", "2i", 0.3845, 0.8426, 0.9295], ["O", "2i", 0.4098, 0.9443, 0.2299], ["O", "2i", 0.4152, 0.4061, 0.2311]], "relaxed_in": "r²SCAN+U (U = 2.3 eV on Co)", "starting_structure": "a calculated one from the Materials Project"}, "values": {"band_gap_eV": 0.0, "gap_of_one_spin_eV": 3.51, "sizes_of_the_largest_moments_within_atomic_spheres_μB": {"Co": 2.67, "O": 0.13}}, "ground_state": {"method": "r²SCAN+U", "program": "dft", "energy_above_hull_meV_per_atom": 23, "band_gap_eV": 0.0, "magnetic_order": "ferromagnetic", "kind_of_order_is_decided_in_this_method": false}, "notes_on_the_results": {"notes": ["The bands touch, cross or nearly do, so any gap is under 0.05 eV.", "The band edges aren't followed once the gap has closed, so how far the bands overlap or have crossed is unknown.", "It is a half-metal in HSE06: the majority spin has a gap of 3.51 eV, with the Fermi level about 1.4 eV above the gap's lower edge.", "In r²SCAN+U it is a half-metal too.", "The remaining notes are on the crystal's structure and ground state.", "The crystal's structure is within 0.1 Å of space group R-3m.", "The crystal's relaxation began in space group R-3m with 28 atoms in the primitive cell, and didn't keep that symmetry.", "The magnetic order is undecided, since a search that included doubled cells couldn't be completed, and an order in one may lie lower.", "The ground state's Fermi level lies about 0.1 eV above a gap of about 0.5 eV, with 1 electron between them for every 28 atoms, and about 0.1 eV below a gap of about 1.5 eV, with 1 hole between them for every 28 atoms. A functional without exact exchange, or a high symmetry, can spread out a carrier that the real crystal traps.", "The crystal comes out as a metal with its U, which suits insulators: a U favours moments, and an order of charges or orbitals that would open a gap can be missed."]}, "run_times": {"this_property": ["HSE06 single point with band energies, 2 runs (28 atoms, 50 k-points, bands at 8 k-points, spin-polarised): 6.2 to 6.3 min each on 32 vCPUs (AMD EPYC).", "PBEsol+U single point, 2 runs (28 atoms, 9 k-points, spin-polarised): 18 to 27 s each on 4 vCPUs (AMD EPYC).", "PBEsol+U search for the lowest filling of the orbitals (28 atoms, 9 k-points, spin-polarised, light settings): 7.3 min on 4 vCPUs (AMD EPYC).", "Together these used 7.2 vCPU-hours."]}}